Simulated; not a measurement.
{"material": "Ni₃Si on AlN(10-10)", "family": "contacts to nitride semiconductors", "design": {"semiconductor": "AlN", "face": "(10-10)", "contact": "Ni3Si"}, "name": "Ni₃Si on AlN(10-10)", "semiconductor": "AlN", "semiconductor_face": "(10-10)", "contact": "Ni3Si", "contact_structure": "Cu₃Au type", "contact_space_group": "Pm-3m", "spin": "none, so any magnetic order is left out", "terminating_element": null, "segregated_element": null, "method": "Periodic cells of alternating semiconductor and contact, each with two interfaces and its own orientation of the contact, which takes the strain. The learned potential PET-MAD chose each cell's endings and arrangement. Our DFT code then relaxed all but the semiconductor's middle in r²SCAN (PAW, 480 eV). A barrier joins r²SCAN's Fermi level to the bulk's HSE06 band edges through the electrostatic potential in that middle, with spin–orbit coupling in the valence edge. It and the interface energy are means of the cell's two interfaces. The interface energy is against the bulk semiconductor and the strained contact, whose strain energy is the learned potential's, at the chemical potentials given, which are in the middle of any range that is left free, and against the pure element for any added atoms. That with no reservoir has each cell at the potentials that favour it least, of those that the two crystals allow. A relaxation has settled once its forces are under 0.12 eV/Å and the next step promises under 0.03 eV, or once they are under 0.35 eV/Å and two steps have gained under 0.03 eV.", "check_against_measurements": {"summary": "This method failed its comparison with measurements on such contacts. Against published electron barriers of 13 contacts on GaN and AlN, it was 1.16 eV off (root mean square), though studies of n-type and p-type layers differ by more than that among themselves. Within one study, the difference between two contacts was 1.00 eV off, which is worse than the 0.42 eV of predicting none. AlGaN₂, BN, most compounds and interface energies are unchecked. That comparison came before the search was made to favour stoichiometric faces, and a rerun of most of its cases was still worse than predicting none. The calculated gaps of GaN and AlN are 3.15 and 5.61 eV, against a measured 3.43 (Liu et al., MRS Proceedings) and 6.02 (Physical Review B 82, 075208, 2010). So these values are this method's, and aren't known to be a real contact's.", "properties": {}}, "notes": ["with one cell, the barrier is that of the arrangement found, and another search could give a different one", "every interface is clean and at 0 K; the search lets the outer 3 to 4 Å of each crystal mix, which for a reactive metal can take up most or all of the contact, as that may be only 11 Å thick", "the search is short and can miss the lowest arrangement, and the barriers have no image lowering or band bending", "the k-mesh is shifted to leave out the zone's centre, so states at a band's very edge aren't sampled; a negative barrier means that the Fermi level lies in the band, and its size is rough", "VASP supplied the band edges' small steps from the k-mesh to the true extrema, and the spin–orbit shift", "in choosing the cells, any more or less N than a stoichiometric face has was priced at whichever end of the semiconductor's range of chemical potentials favours it least"], "electron_barrier_eV": 2.67, "hole_barrier_eV": 2.94, "hse06_band_gap_eV": 5.61, "interface_energy_J_per_m2": 2.5, "interface_energy_with_no_reservoir_J_per_m2": 3.0, "values_are": "means over the cells", "cells_without_a_result": 0, "barrier_standard_error_eV": 0.27, "barrier_standard_error_is": "from the 0.27 eV by which such a contact's cells usually scatter", "chemical_potentials_against_the_elements_eV": {"Al": -1.63, "N": -1.63, "Ni": -0.29, "Si": -0.87}, "cells": [{"contact_face": "(100)", "contact_strains_percent": [1.5, -4.9], "area_angstrom2": 46.3, "formula": "Al54N54Ni50Si20", "electron_barrier_eV": 2.67, "hole_barrier_eV": 2.94, "interface_energy_J_per_m2": 2.5, "k_mesh": [6, 4, 1], "largest_force_eV_per_angstrom": 0.105, "relaxation_settled": true, "thickest_mixed_layer_angstrom": 0.0, "contact_atoms": 70, "contact_atoms_over_3.6_angstrom_from_the_semiconductors": 56, "structure_from_the_learned_potential": {"lattice_angstrom": [[0.0, 4.974, 0.0], [-9.318, 0.0, 0.0], [3.861, 0.003, 40.634]], "species": ["Ni", "Ni", "Ni", "Ni", "Ni", "Ni", "Ni", "Ni", "Si", "Si", "Ni", "Ni", "Si", "Si", "Ni", "N", "N", "Al", "Al", "N", "Al", "Al", "N", "Al", "Al", "N", "N", "N", "Al", "N", "N", "Al", "Al", "N", "N", "N", "Al", "Al", "Al", "Al", "N", "Al", "N", "Al", "N", "Al", "N", "Al", "N", "Al", "N", "Al", "N", "Al", "N", "Al", "N", "Al", "N", "Al", "N", "Al", "N", "Al", "N", "Al", "N", "Al", "N", "Al", "N", "Al", "N", "Al", "N", "Al", "N", "Al", "N", "Al", "N", "Al", "N", "Al", "N", "Al", "N", "Al", "N", "Al", "N", "Al", "N", "Al", "N", "Al", "N", "Al", "N", "Al", "Al", "Al", "N", "N", "N", "Al", "Al", "N", "N", "Al", "N", "N", "N", "Al", "Al", "N", "Al", "Al", "N", "Al", "Al", "N", "N", "Ni", "Si", "Si", "Ni", "Ni", "Si", "Si", "Ni", "Ni", "Ni", "Ni", "Ni", "Ni", "Ni", "Ni", "Si", "Si", "Si", "Si", "Ni", "Ni", "Ni", "Ni", "Ni", "Ni", "Ni", "Ni", "Ni", "Ni", "Ni", "Ni", "Si", "Si", "Si", "Si", "Ni", "Ni", "Ni", "Ni", "Ni", "Ni", "Ni", "Ni", "Ni", "Ni", "Ni", "Ni", "Si", "Si", "Si", "Si", "Ni", "Ni", "Ni", "Ni"], "cartesian_positions_angstrom": [[-1.138, 4.361, -15.099], [-8.129, 4.358, -15.088], [-5.804, 4.266, -15.039], [-3.471, 1.882, -14.98], [-1.16, 1.949, -14.994], [-3.459, 4.259, -15.034], [-8.109, 1.956, -14.981], [-5.794, 1.89, -14.979], [-9.29, 0.689, -13.537], [-4.628, 0.565, -13.53], [-6.939, 0.528, -13.35], [-2.317, 0.523, -13.341], [-6.793, 3.024, -13.129], [-2.502, 3.018, -13.121], [-0.017, 3.302, -13.099], [-3.068, 3.091, -11.33], [-6.252, 3.092, -11.33], [-3.091, 5.003, -11.18], [-6.232, 5.004, -11.179], [-0.001, 3.108, -11.12], [-0.005, 4.954, -11.084], [-4.66, 2.497, -10.437], [-4.661, 0.601, -10.322], [-7.779, 2.488, -10.313], [-1.541, 2.488, -10.311], [-7.758, 0.607, -10.264], [-1.567, 0.607, -10.263], [-4.66, 3.08, -8.618], [-4.66, 4.982, -8.509], [-1.566, 3.082, -8.524], [-7.754, 3.082, -8.525], [-1.561, 4.975, -8.467], [-7.76, 4.975, -8.468], [-6.2, 0.599, -7.619], [-3.12, 0.6, -7.618], [-9.319, 0.597, -7.609], [-6.199, 2.497, -7.636], [-3.12, 2.497, -7.636], [-0.001, 2.496, -7.618], [-6.208, 0.013, -5.816], [-6.206, 3.087, -5.846], [-3.109, 0.013, -5.816], [-3.112, 3.087, -5.845], [0.0, 0.012, -5.81], [-0.0, 3.088, -5.833], [-7.765, 2.501, -4.931], [-7.765, 0.602, -4.931], [-4.659, 2.501, -4.931], [-4.659, 0.602, -4.931], [-1.553, 2.501, -4.931], [-1.553, 0.602, -4.931], [-4.659, 0.014, -3.138], [-4.659, 3.089, -3.138], [-1.553, 0.014, -3.138], [-1.553, 3.089, -3.138], [-7.765, 0.014, -3.138], [-7.765, 3.089, -3.138], [-6.212, 2.501, -2.242], [-6.212, 0.602, -2.242], [-3.106, 2.501, -2.242], [-3.106, 0.602, -2.242], [0.0, 2.501, -2.242], [0.0, 0.602, -2.242], [-3.106, 0.014, -0.448], [-3.106, 3.089, -0.448], [0.0, 0.014, -0.448], [0.0, 3.089, -0.448], [-6.212, 0.014, -0.448], [-6.212, 3.089, -0.448], [-4.659, 2.501, 0.448], [-4.659, 0.602, 0.448], [-1.553, 2.501, 0.448], [-1.553, 0.602, 0.448], [-7.765, 2.501, 0.448], [-7.765, 0.602, 0.448], [-1.553, 0.014, 2.242], [-1.553, 3.089, 2.242], [-7.765, 0.014, 2.242], [-7.765, 3.089, 2.242], [-4.659, 0.014, 2.242], [-4.659, 3.089, 2.242], [-3.106, 2.501, 3.138], [-3.106, 0.602, 3.138], [0.0, 2.501, 3.138], [0.0, 0.602, 3.138], [-6.212, 2.501, 3.138], [-6.212, 0.602, 3.138], [0.0, 0.014, 4.931], [0.0, 3.089, 4.931], [-6.212, 0.014, 4.931], [-6.212, 3.089, 4.931], [-3.106, 0.014, 4.931], [-3.106, 3.089, 4.931], [-1.556, 2.501, 5.816], [-1.559, 0.602, 5.845], [-7.764, 2.5, 5.81], [-7.765, 0.602, 5.833], [-4.655, 2.501, 5.816], [-4.654, 0.602, 5.845], [-7.764, 4.985, 7.618], [-4.644, 4.985, 7.636], [-1.565, 4.985, 7.636], [-7.764, 3.086, 7.609], [-4.645, 3.088, 7.618], [-1.564, 3.088, 7.618], [-6.204, 2.491, 8.468], [-0.004, 2.491, 8.468], [-0.011, 0.598, 8.524], [-6.199, 0.598, 8.525], [-3.104, 2.498, 8.508], [-3.105, 0.596, 8.617], [-6.2, 3.098, 10.264], [-0.008, 3.098, 10.264], [-9.302, 4.979, 10.312], [-6.223, 4.979, 10.313], [-3.104, 3.091, 10.32], [-3.104, 4.987, 10.436], [-7.763, 2.474, 11.087], [-7.764, 0.626, 11.122], [-1.534, 2.52, 11.178], [-4.674, 2.52, 11.177], [-4.696, 0.609, 11.331], [-1.512, 0.608, 11.33], [-7.77, 0.831, 13.099], [-0.954, 0.544, 13.12], [-5.252, 0.542, 13.124], [-0.79, 3.018, 13.344], [-5.409, 3.026, 13.344], [-3.097, 3.06, 13.534], [-7.759, 3.183, 13.542], [-1.937, 4.385, 14.979], [-6.574, 4.45, 14.985], [-4.275, 1.772, 15.026], [-8.943, 4.447, 14.987], [-4.26, 4.371, 14.988], [-1.929, 1.788, 15.04], [-6.598, 1.88, 15.091], [-8.925, 1.88, 15.096], [-0.769, 0.632, 16.842], [-7.758, 3.141, 16.76], [-5.428, 0.63, 16.841], [-3.099, 3.085, 16.752], [-0.779, 3.154, 16.792], [-7.758, 0.602, 16.811], [-5.423, 3.145, 16.791], [-3.101, 0.58, 16.797], [-8.922, 1.882, 18.549], [-6.597, 4.353, 18.567], [-4.263, 1.871, 18.546], [-1.94, 4.35, 18.567], [-1.939, 1.873, 18.544], [-8.924, 4.355, 18.57], [-6.597, 1.878, 18.551], [-4.263, 4.347, 18.565], [-0.77, 0.627, 20.302], [-7.758, 3.114, 20.333], [-5.428, 0.627, 20.302], [-3.099, 3.114, 20.333], [-0.774, 3.112, 20.32], [-7.76, 0.627, 20.317], [-5.429, 3.114, 20.318], [-3.099, 0.624, 20.316], [-8.928, 1.86, 22.067], [-6.593, 4.366, 22.085], [-4.267, 1.866, 22.066], [-1.934, 4.358, 22.093], [-1.934, 1.86, 22.069], [-8.928, 4.356, 22.089], [-6.594, 1.866, 22.067], [-4.267, 4.366, 22.086], [-0.771, 0.596, 23.881], [-7.756, 3.114, 23.793], [-5.43, 0.651, 23.875], [-3.098, 3.115, 23.796], [-0.769, 3.06, 23.839], [-7.771, 0.659, 23.841], [-5.427, 3.086, 23.823], [-3.096, 0.663, 23.846]]}, "structure_relaxed_in_r2scan": {"lattice_angstrom": [[0.0, 4.974, 0.0], [-9.318, 0.0, 0.0], [3.867, 0.039, 40.64]], "species": ["Ni", "Ni", "Ni", "Ni", "Ni", "Ni", "Ni", "Ni", "Si", "Si", "Ni", "Ni", "Si", "Si", "Ni", "N", "N", "Al", "Al", "N", "Al", "Al", "N", "Al", "Al", "N", "N", "N", "Al", "N", "N", "Al", "Al", "N", "N", "N", "Al", "Al", "Al", "Al", "N", "Al", "N", "Al", "N", "Al", "N", "Al", "N", "Al", "N", "Al", "N", "Al", "N", "Al", "N", "Al", "N", "Al", "N", "Al", "N", "Al", "N", "Al", "N", "Al", "N", "Al", "N", "Al", "N", "Al", "N", "Al", "N", "Al", "N", "Al", "N", "Al", "N", "Al", "N", "Al", "N", "Al", "N", "Al", "N", "Al", "N", "Al", "N", "Al", "N", "Al", "N", "Al", "Al", "Al", "N", "N", "N", "Al", "Al", "N", "N", "Al", "N", "N", "N", "Al", "Al", "N", "Al", "Al", "N", "Al", "Al", "N", "N", "Ni", "Si", "Si", "Ni", "Ni", "Si", "Si", "Ni", "Ni", "Ni", "Ni", "Ni", "Ni", "Ni", "Ni", "Si", "Si", "Si", "Si", "Ni", "Ni", "Ni", "Ni", "Ni", "Ni", "Ni", "Ni", "Ni", "Ni", "Ni", "Ni", "Si", "Si", "Si", "Si", "Ni", "Ni", "Ni", "Ni", "Ni", "Ni", "Ni", "Ni", "Ni", "Ni", "Ni", "Ni", "Si", "Si", "Si", "Si", "Ni", "Ni", "Ni", "Ni"], "cartesian_positions_angstrom": [[-1.152, 4.261, -15.038], [-8.126, 4.262, -15.031], [-5.809, 4.246, -15.036], [-3.468, 1.874, -14.998], [-1.158, 1.859, -15.02], [-3.467, 4.239, -15.025], [-8.119, 1.865, -15.009], [-5.808, 1.88, -14.999], [-9.295, 0.593, -13.54], [-4.638, 0.564, -13.551], [-6.922, 0.55, -13.359], [-2.347, 0.55, -13.352], [-6.807, 3.029, -13.144], [-2.488, 3.024, -13.138], [-0.008, 3.059, -13.087], [-3.06, 3.112, -11.334], [-6.256, 3.112, -11.334], [-3.078, 5.026, -11.2], [-6.238, 5.027, -11.201], [0.001, 3.138, -11.095], [-0.001, 4.984, -11.11], [-4.658, 2.511, -10.458], [-4.658, 0.618, -10.322], [-7.776, 2.508, -10.323], [-1.54, 2.508, -10.322], [-7.759, 0.631, -10.244], [-1.559, 0.631, -10.243], [-4.659, 3.091, -8.614], [-4.658, 4.994, -8.532], [-1.567, 3.097, -8.511], [-7.75, 3.096, -8.512], [-1.558, 4.99, -8.48], [-7.759, 4.99, -8.482], [-6.196, 0.606, -7.613], [-3.121, 0.606, -7.612], [-9.317, 0.607, -7.599], [-6.196, 2.504, -7.646], [-3.122, 2.504, -7.646], [0.0, 2.506, -7.628], [-6.208, 0.014, -5.828], [-6.206, 3.088, -5.838], [-3.11, 0.014, -5.827], [-3.112, 3.088, -5.838], [0.0, 0.014, -5.82], [0.0, 3.09, -5.825], [-7.765, 2.501, -4.931], [-7.765, 0.602, -4.931], [-4.659, 2.501, -4.931], [-4.659, 0.602, -4.931], [-1.553, 2.501, -4.931], [-1.553, 0.602, -4.931], [-4.659, 0.014, -3.138], [-4.659, 3.089, -3.138], [-1.553, 0.014, -3.138], [-1.553, 3.089, -3.138], [-7.765, 0.014, -3.138], [-7.765, 3.089, -3.138], [-6.212, 2.501, -2.242], [-6.212, 0.602, -2.242], [-3.106, 2.501, -2.242], [-3.106, 0.602, -2.242], [0.0, 2.501, -2.242], [0.0, 0.602, -2.242], [-3.106, 0.014, -0.448], [-3.106, 3.089, -0.448], [0.0, 0.014, -0.448], [0.0, 3.089, -0.448], [-6.212, 0.014, -0.448], [-6.212, 3.089, -0.448], [-4.659, 2.501, 0.448], [-4.659, 0.602, 0.448], [-1.553, 2.501, 0.448], [-1.553, 0.602, 0.448], [-7.765, 2.501, 0.448], [-7.765, 0.602, 0.448], [-1.553, 0.014, 2.242], [-1.553, 3.089, 2.242], [-7.765, 0.014, 2.242], [-7.765, 3.089, 2.242], [-4.659, 0.014, 2.242], [-4.659, 3.089, 2.242], [-3.106, 2.501, 3.138], [-3.106, 0.602, 3.138], [0.0, 2.501, 3.138], [0.0, 0.602, 3.138], [-6.212, 2.501, 3.138], [-6.212, 0.602, 3.138], [0.0, 0.014, 4.931], [0.0, 3.089, 4.931], [-6.212, 0.014, 4.931], [-6.212, 3.089, 4.931], [-3.106, 0.014, 4.931], [-3.106, 3.089, 4.931], [-1.557, 2.502, 5.828], [-1.559, 0.602, 5.838], [-7.765, 2.501, 5.82], [-7.765, 0.604, 5.825], [-4.654, 2.502, 5.828], [-4.652, 0.602, 5.838], [-7.765, 4.996, 7.628], [-4.643, 4.994, 7.646], [-1.569, 4.994, 7.646], [-7.765, 3.096, 7.599], [-4.643, 3.095, 7.612], [-1.569, 3.095, 7.612], [-6.207, 2.506, 8.481], [-0.005, 2.506, 8.481], [-0.014, 0.614, 8.512], [-6.198, 0.614, 8.512], [-3.106, 2.511, 8.532], [-3.106, 0.608, 8.613], [-6.206, 3.124, 10.243], [-0.007, 3.124, 10.243], [-9.306, 5.002, 10.322], [-6.224, 5.002, 10.323], [-3.106, 3.112, 10.321], [-3.106, 5.004, 10.457], [-7.765, 2.506, 11.108], [-7.765, 0.66, 11.094], [-1.527, 2.548, 11.2], [-4.686, 2.548, 11.201], [-4.704, 0.633, 11.333], [-1.508, 0.633, 11.333], [-7.769, 0.625, 13.086], [-0.943, 0.564, 13.14], [-5.263, 0.564, 13.141], [-0.812, 3.049, 13.353], [-5.386, 3.05, 13.356], [-3.1, 3.074, 13.55], [-7.758, 3.106, 13.538], [-1.929, 4.395, 14.988], [-6.58, 4.384, 15.0], [-4.271, 1.786, 15.039], [-8.938, 4.382, 15.003], [-4.27, 4.394, 14.991], [-1.929, 1.787, 15.038], [-6.589, 1.81, 15.043], [-8.93, 1.81, 15.046], [-0.77, 0.605, 16.848], [-7.76, 3.094, 16.745], [-5.43, 0.605, 16.847], [-3.101, 3.088, 16.754], [-0.774, 3.114, 16.784], [-7.759, 0.585, 16.8], [-5.429, 3.114, 16.781], [-3.098, 0.579, 16.808], [-8.919, 1.86, 18.551], [-6.6, 4.328, 18.564], [-4.262, 1.859, 18.547], [-1.938, 4.327, 18.568], [-1.937, 1.858, 18.551], [-8.92, 4.33, 18.567], [-6.599, 1.858, 18.548], [-4.263, 4.328, 18.565], [-0.769, 0.609, 20.3], [-7.758, 3.095, 20.34], [-5.431, 0.609, 20.3], [-3.102, 3.096, 20.339], [-0.771, 3.092, 20.326], [-7.758, 0.612, 20.318], [-5.431, 3.091, 20.32], [-3.101, 0.612, 20.314], [-8.926, 1.843, 22.078], [-6.59, 4.348, 22.086], [-4.27, 1.845, 22.076], [-1.934, 4.349, 22.086], [-1.934, 1.844, 22.078], [-8.926, 4.347, 22.085], [-6.59, 1.844, 22.082], [-4.27, 4.349, 22.082], [-0.773, 0.608, 23.885], [-7.758, 3.097, 23.791], [-5.432, 0.611, 23.895], [-3.1, 3.098, 23.792], [-0.769, 3.081, 23.831], [-7.765, 0.62, 23.857], [-5.426, 3.088, 23.839], [-3.102, 0.625, 23.857]]}}], "notes_on_the_results": {"notes": ["the search could add or remove atoms at the chemical potentials given, as if from a reservoir, and the interface energy includes what that gained; had the two crystals been their only source, with pure elements left over, the same cells would give 3.00 J/m², or less if those elements reacted in turn"]}, "run_times": ["structure search with the learned potential PET-MAD (178 atoms): 916 s on 16 vCPUs (AMD EPYC).", "r²SCAN relaxation in our DFT code (178 atoms): 373 s on 16 vCPUs (Intel Xeon).", "r²SCAN single point in our DFT code (178 atoms): 2,355 s on 16 vCPUs (Intel Xeon)."]}